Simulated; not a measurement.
{"formula": "Li2HfF6", "space_group": "P-31m", "property": "point defect", "of": {"defect": "Eu on Li's site"}, "method": {"name": "HSE06 supercell at one k-point, with the atoms held where r²SCAN left them after a search in PBEsol, and corrected for its size", "program": "VASP 6.6.1, with our DFT code for the band gap and the permittivities, and pydefect 0.10.1 for the correction", "known_error": "Levels of a 4f shell weren't checked against measurement, but in r²SCAN Eu's lay 1.1 and 2.9 eV nearer the valence band, in two crystals, than an empirical model of spectra puts them."}, "notes": ["Charges from +4 to −2 were calculated, in a supercell of 72 atoms whose images lie 9.9 Å apart. There, at one mean-value k-point, away from Γ, VASP relaxed 24 defect structures with PBEsol, and then, with r²SCAN, the best at each charge that the defect held. A relaxation stops, often at its first step in the second functional, once it is predicted to gain under 4 meV more in the first or 8 meV in the second, and that gain is counted. One that runs out of steps may have up to 50 meV left. The size correction (after Kumagai and Oba) uses a static permittivity of 7.9 to 9.8 by axis.", "Each charge's spin was set by Hund's rule.", "The remaining notes are on the crystal's structure and ground state.", "The gap of a halide in r²SCAN is typically 25 to 35% too narrow, by our tests."], "caution": "Some of these results are doubtful; see the notes after them.", "structure": {"cell": {"a": 4.942, "c": 4.62}, "sites": [["Li", "2c", "1/3", "2/3", 0], ["Hf", "1b", 0, 0, 0.5], ["F", "6k", 0.3293, 0, 0.2442]], "relaxed_in": "r²SCAN", "starting_structure": "a measured one from the Crystallography Open Database"}, "values": {"stable_charges": null, "transition_levels": null}, "ground_state": {"method": "r²SCAN", "program": "our DFT code", "energy_above_hull_meV_per_atom": 0, "magnetic_order": "none"}, "notes_on_the_results": {"notes": ["VASP then ran HSE06 on six of the defect's structures and on the perfect cell, with the atoms held. Those are the states that were stable in r²SCAN or might become so, with any other spin that lay lowest in PBEsol but that neither of the two could hold, and the hybrid hasn't tested any other charge. The valence-band top is the perfect cell's highest level, moved by r²SCAN's step from its k-point to the true top, and the gap of 9.9 eV is HSE06's by our DFT code. These values leave out spin–orbit coupling, which narrows the ground state's gap by 0.08 eV.", "Its levels in HSE06 aren't settled, since not every run finished soundly.", "Counting from the valence-band top, the study from r²SCAN's energies, in the same gap, has (+2/+1) at 4.98 eV; (+1/0) at 8.75 eV; (0/−1) at 9.21 eV; (−1/−2) at 9.32 eV.", "These further numbers aren't settled. By HSE06's own states, at +2 and −1, (+2/−1) lies 2.10 eV below the conduction-band bottom.", "The remaining notes are on the crystal's structure and ground state.", "Learned potentials relaxed some other structures of this formula and put them higher, and DFT didn't calculate them, so one may still be lower."]}, "run_times": {"this_property": ["Our DFT code, r²SCAN single point (9 atoms, 5×5×5 k-mesh): 7 s on 4 vCPUs (Intel Xeon).", "Our DFT code, HSE06 single point with band energies (9 atoms, 4×4×4 k-mesh, bands at 2 k-points): 8 s on 16 vCPUs (AMD EPYC).", "Our DFT code, r²SCAN single point with band energies (9 atoms, 252 k-points, bands at 4 k-points): 10 s on 4 vCPUs (Intel Xeon).", "Our DFT code, r²SCAN DFPT Γ-point phonons, permittivity and Born charges with their ground state (9 atoms, 5×5×5 k-mesh, further k-points of its own for the field's response): 13 s on 16 vCPUs (Intel Xeon).", "pydefect, finite-size charge corrections, 27 runs: 2 to 4 s each on 4 vCPUs, summing to 59 s.", "Its runs, timed or not, include those on the perfect crystal, and the semilocal search for the defect's structures."]}}